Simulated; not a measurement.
{"formula": "Nb3Ru5B2", "space_group": "P4/mbm", "property": "Seebeck coefficient against doping and temperature", "of": {"carriers": "electrons"}, "method": {"name": "Boltzmann equation at a constant relaxation time, on r²SCAN's bands with spin–orbit coupling", "program": "The DFT code and BoltzTraP2 26.3.1", "known_error": "In our tests on six undoped semimetals at 300 K, it had the wrong sign in four, and missed the measured coefficients by 9 to 177 μV/K. In later tests with the DFT code on ScAs and WSi₂, whose bands overlap by over 1 eV, it had the right signs, and missed their small coefficients by up to 7 μV/K. Our only test on a doped crystal whose bands overlap by over 0.1 eV in r²SCAN was Cu₃SbSe₄, which is really a semiconductor, and there it missed measured coefficients by up to 340 μV/K. Our checks add no k-points between the lines that a note describes, so a value can occasionally be off by several times what they show, above all where many bands cross near an edge, as in a supercell."}, "notes": ["Each mass is that of one parabolic band with as many electrons and the same conductivity or Seebeck coefficient. Those are of the electrons alone, and count the undoped crystal's own among them.", "While one sign of carrier conducts, the coefficient depends on how the relaxation time changes with energy, and not on its length. The second set of values has scattering in proportion to the density of states, which in doped crystals missed measurements by more, nearly always falling short, and sometimes had the wrong sign. Among undoped semimetals it had the measured sign in CoSi, NbP, NbAs, TaAs and ScAs, but on r²SCAN's bands not in Fe₂VAl.", "Doping only moves the Fermi level in the static crystal's bands, which is crude at 10²¹ per cm³. Phonon drag and polarons are left out, and whether the crystal can be so doped or so heated isn't calculated."], "caution": "Some of these results are doubtful; see the notes after them.", "structure": {"cell": {"a": 9.407, "c": 2.999}, "sites": [["Nb", "2a", 0, 0, 0], ["Nb", "4g", 0.1762, 0.6762, 0], ["Ru", "2c", 0, 0.5, 0.5], ["Ru", "8j", 0.0713, 0.2184, 0.5], ["B", "4g", 0.3786, 0.8786, 0]], "relaxed_in": "r²SCAN", "starting_structure": "a calculated one from the Materials Project"}, "values": {"net_doping_per_cm3": [1e+18, 1e+19, 1e+20, 1e+21], "seebeck_coefficient_microvolt_per_K": {"300 K": [7, 7, 7, 4], "600 K": [8, 8, 7, 3], "900 K": [5, 4, 4, -1]}, "seebeck_coefficient_with_scattering_by_density_of_states_microvolt_per_K": {"300 K": [-15, -16, -16, -20], "600 K": [-22, -22, -23, -16], "900 K": [-19, -19, -18, -9]}, "seebeck_coefficient_by_axis_microvolt_per_K": {"a": {"300 K": [59, 59, 61, 79], "600 K": [83, 84, 86, 100], "900 K": [90, 90, 92, 98]}, "c": {"300 K": [-1, -1, -1, -2], "600 K": [-4, -4, -4, -6], "900 K": [-9, -9, -9, -12]}}, "conductivity_over_relaxation_time_1e18_per_ohm_m_s": {"300 K": [150, 150, 150, 140], "600 K": [150, 150, 150, 140], "900 K": [150, 150, 150, 150]}, "conductivity_over_relaxation_time_by_axis_1e18_per_ohm_m_s": {"a": {"300 K": [31, 31, 29, 15], "600 K": [30, 30, 29, 18], "900 K": [31, 30, 30, 22]}, "c": {"300 K": [390, 390, 390, 390], "600 K": [390, 390, 390, 400], "900 K": [390, 390, 390, 400]}}, "undoped_seebeck_coefficient_microvolt_per_K": {"300 K": 7, "600 K": 8, "900 K": 5}, "undoped_seebeck_coefficient_with_scattering_by_density_of_states_microvolt_per_K": {"300 K": -15, "600 K": -22, "900 K": -19}, "undoped_seebeck_coefficient_by_axis_microvolt_per_K": {"a": {"300 K": 59, "600 K": 83, "900 K": 90}, "c": {"300 K": -1, "600 K": -4, "900 K": -9}}, "undoped_conductivity_over_relaxation_time_1e18_per_ohm_m_s": {"300 K": 150, "600 K": 150, "900 K": 150}, "undoped_conductivity_over_relaxation_time_by_axis_1e18_per_ohm_m_s": {"a": {"300 K": 31, "600 K": 30, "900 K": 31}, "c": {"300 K": 390, "600 K": 390, "900 K": 390}}, "undoped_carriers_of_each_sign_per_cm3": {"300 K": 5.6e+21, "600 K": 5.7e+21, "900 K": 5.8e+21}, "fermi_level_above_the_conduction_band_bottom_eV": {"300 K": [0.74, 0.74, 0.75, 0.81], "600 K": [0.75, 0.75, 0.76, 0.82], "900 K": [0.76, 0.76, 0.76, 0.82]}, "conductivity_mass_in_electron_masses": {"300 K": [1.7, 1.7, 1.8, 1.8], "600 K": [1.7, 1.7, 1.8, 1.8], "900 K": [1.7, 1.7, 1.8, 1.8]}, "seebeck_mass_in_electron_masses": {"300 K": [0.46, 0.46, 0.45, 0.49], "600 K": [0.55, 0.55, 0.56, 0.69], "900 K": [0.67, 0.68, 0.69, 0.82]}, "highest_power_factor_over_relaxation_time_1e10_W_per_m_K2_s": {"900 K": 0.01}, "doping_at_that_power_factor_per_cm3": {"900 K": 1e+21}, "seebeck_coefficient_at_that_power_factor_microvolt_per_K": {"900 K": -1}, "overlap_of_these_bands_eV": 1.55}, "ground_state": {"method": "r²SCAN", "program": "dft", "energy_above_hull_meV_per_atom": 0, "magnetic_order": "none"}, "notes_on_the_results": {"notes": ["The undoped crystal's own electrons and holes change the coefficient by 10 μV/K or more up to 10²¹ per cm³ at 300 K, up to 10²¹ at 600 K and up to 10²¹ at 900 K, and the second set's often at heavier doping and lower temperature too. Those values, of which some even have their sign reversed, hang on the overlap, and on giving electrons and holes the same relaxation time. r²SCAN can close a real gap.", "The bands have an overlap of 1.55 eV, against an overlap of 1.55 eV without spin–orbit coupling. A narrow gap or an overlap can change much with the method, and these results with it.", "Within 0.3 eV of their bottom, the conduction bands have minima at a point near k = (0.5, 0.27, 0.06) (8 valleys). Here k is in the reciprocal axes of the conventional cell. Valleys with a barrier of under 15 meV between them count as one. Where two bands cross, the interpolation can make the crossing look like a valley.", "The sums count the calculated bands' states within 1.2 eV of the band edges, with BoltzTraP2's limit on the Fermi function's argument (fd._FD_XMAX) set to 60. For the second set, our script finds the mean squared velocity at each energy in bins of 0.005 meV, on up to eight randomly shifted k-meshes.", "BoltzTraP2 interpolated the bands from 1,905 k-points that symmetry leaves distinct, and misses further points in and around the overlap by about 1 meV. The crystal's lattice planes lie up to 9.4 Å apart, so each k-point near a band edge was put on a line of 12 across the zone, at right angles to those planes. As a check, the sums were repeated with lines of half as many, and on a coarser mesh of the interpolated bands, each time with other random shifts. That changes the given tables of Seebeck coefficients and conductivities by 2% or less, with a coefficient's size taken as at least 86 μV/K and at most 500.", "If the real crystal has a gap, even HSE06 may leave it too narrow or closed, since the structure was relaxed without one, which can move the bonds that set it.", "The undoped values hang on the overlap, and the coefficient above all on the assumption that electrons and holes have the same relaxation time. At 300, 600 and 900 K the two sets disagree even in its sign, so the bands alone don't settle it.", "The values without an axis are for grains of all orientations side by side. It can conduct under 5% as well in the plane of a and b as it does at best, so the coefficient there is of little use, and a few carriers of the other sign can set it.", "The highest power factor is sought among the dopings of 10¹⁷ to 10²¹ per cm³ that give the coefficient the carriers' own sign, and leave the Fermi level within 0.5 eV of the overlap. At 900 K it is still rising at one of those limits. At 300 and 600 K there is no such doping. At 900 K its coefficient is under 100 μV/K in size, so the carriers' own conduction of heat would leave a poor thermoelectric."]}, "run_times": {"this_property": ["r²SCAN+SOC single point with band energies, 6 runs (20 atoms, 224 k-points): from 37 s (bands at 27 k-points) to 88 s (bands at 128 k-points) on 16 vCPUs (AMD EPYC), summing to 7.0 min.", "r²SCAN+SOC single point with band energies, 9 runs (20 atoms, 224 k-points): from 85 s to 4.0 min (both of those: bands at 140 k-points) on 16 vCPUs (Intel Xeon), summing to 26 min.", "BoltzTraP2, band interpolation and Boltzmann transport, 3 runs (20 atoms, 37 bands): from 75 s to 2.5 min (both of those: 1,905 irreducible k-points) on 4 vCPUs (AMD EPYC), summing to 5.3 min.", "BoltzTraP2, band interpolation and search for valleys (20 atoms, 37 bands, 652 irreducible k-points): 9 s on 4 vCPUs (AMD EPYC).", "Together these used 9.1 vCPU-hours."]}}